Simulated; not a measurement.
{"formula": "Sr2MgIn4Al3", "space_group": "P-4m2", "property": "optical response and colour of a metal", "method": {"name": "r²SCAN", "program": "dft", "known_error": "In our tests on 21 metals, its reflectance near 633 nm missed the measured one by 4 percentage points in the median, but by 19 to 28 in copper, TiN and AuAl₂, and in an earlier test by 38 in VN."}, "notes": ["The spectrum is that of independent particles, without local fields or spin–orbit coupling. The free electrons' damping isn't calculated, but taken as 0.1 eV. The transitions between bands are smeared by 0.1 eV, and their lifetimes, which would smooth peaks and dips, are left out.", "A reflectance is a flat surface's at normal incidence, and the colour is that of its mirror reflection in daylight. They and ε are means over polarisations. The film is free-standing and has that mean ε, and the sunlight is AM1.5G. The sphere is far smaller than the wavelength, and a value for a range is a mean over photon energy.", "The lowest plasmon is taken as the first energy at which ε₁ rises through zero with an ε₂ under 2, or under 5 if that zero is sharp. The strongest peak of energy loss can lie far higher. Over 8 eV ε₁ often grazes zero, so the plasmon can be many eV wide, and another zero could have counted. Its energy hasn't been tested against measurement."], "structure": {"cell": {"a": 4.655, "c": 11.879}, "sites": [["Sr", "2g", 0, 0.5, 0.2561], ["Mg", "1a", 0, 0, 0], ["In", "1c", 0.5, 0.5, 0.5], ["In", "1d", 0, 0, 0.5], ["In", "2g", 0, 0.5, 0.8608], ["Al", "1b", 0.5, 0.5, 0], ["Al", "2g", 0, 0.5, 0.6355]], "relaxed_in": "r²SCAN", "starting_structure": "a calculated one from the Alexandria database"}, "values": {"unscreened_plasma_energy_of_free_electrons_eV": 4.01, "least_unscreened_plasma_energy_over_polarisations_eV": 1.99, "polarisation_of_plasmon_and_onset": "across c", "lowest_plasmon_eV": 11.59, "interband_onset_eV": null, "reflectance_percent": {"450 nm": 63, "550 nm": 60, "633 nm": 61, "650 nm": 60}, "permittivity_at_633_nm": {"ε1": 2.7, "ε2": 34}, "interband_ε2": {"0.5 eV": 33, "0.75 eV": 20, "1 eV": 16, "1.25 eV": 24, "1.5 eV": 23, "2 eV": 33, "3 eV": 19, "5 eV": 3.8}, "colour_CIELAB": {"L*": 82, "a*": 2, "b*": -2, "C*": 3}, "sunlight_absorbed_by_an_opaque_piece_percent": 40, "daylight_through_a_10_nm_film_percent": 15, "width_of_hyperbolic_range_eV": 0.16, "absorption_of_a_small_sphere_in_water_um2_per_um3": {"400 to 700 nm": 10, "700 to 1350 nm": 4.9}, "mean_interband_ε2_from_800_to_2500_nm": 22}, "ground_state": {"method": "r²SCAN", "program": "dft", "energy_above_hull_meV_per_atom": 31, "magnetic_order": "none"}, "notes_on_the_results": {"notes": ["The free electrons' plasma energy is 4.01 eV (4.7 across c and 2.0 along c). The plasmon is given for light polarised across c, where the crystal conducts best. That polarisation's ε₁ first rises through zero at 1.19 eV, but with an ε₂ of 16 that is too damped to count as a plasmon. The lowest zero that is sharp, or has little loss, is the plasmon at 11.59 eV.", "Up to 8 eV, the mean ε₂ of the transitions between bands has a local peak of 34 at 1.9 eV. For light polarised across c, the ε₂ of the transitions between bands is already over 1 at 0.3 eV, the lowest energy that is looked at, so no onset is given. A clear window, in which it stays under 1 just above the plasmon, is looked for only where the plasmon lies under 5 eV.", "Between 0.5 and 5 eV, a small sphere of it in water absorbs with its most prominent peak at 1.34 eV, where its cross-section for each volume is 5.8 μm² per μm³ and ε is 4.2 + 15i for the polarisation that absorbs most. By 5 eV that cross-section has risen further, to 109. The sphere's plasmon needs ε₁ near −3.5 and a small ε₂.", "From 0.69 eV to 0.85 eV the crystal is hyperbolic: ε₁ is negative for one polarisation and positive for another, and in both larger in size than ε₂. The loss matters least at 0.73 eV, where ε is −34 + 29i across c and 20 + 17i along c. Its lower end is set by the positive ε₁, and just beyond it ε is 17 + 18i along c. Its upper end is set by the negative ε₁, and just beyond it ε is −21 + 21i across c."]}, "run_times": {"this_property": ["r²SCAN single point with independent-particle optics (10 atoms, 256 k-points, 128-point k-mesh for the optics, 128 bands, k·p interpolation between the k-points): 89 s on 4 vCPUs (AMD EPYC)."]}}